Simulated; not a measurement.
{"formula": "PtP2S6", "space_group": "C2", "property": "point defect", "of": {"defect": "N on S's site", "site": ["S", "4c", 0.2398, -0.0002, 0.7568]}, "method": {"name": "r²SCAN+rVV10 supercell at one k-point, searched from several starting structures in PBEsol, corrected for its size, and set against HSE06's band edges", "program": "VASP 6.6.1, with our DFT code for the band edges and the permittivity, and pydefect 0.10.1 for the correction", "known_error": "Twenty-four acceptors' levels were 0.26 eV from measured ones on average, and mostly too deep; formation energies were 0.5 eV off for Schottky and Frenkel pairs, nearly all in halides, and a like calculation of neutral oxygen vacancies was 0.8 eV off."}, "notes": ["Charges from +1 to −3 were calculated, in a supercell of 54 atoms whose images lie 10.0 Å apart. There, at one mean-value k-point, away from Γ, VASP relaxed 20 defect structures with PBEsol, and then, with r²SCAN+rVV10, the best at each charge that the defect held. A relaxation stops, often at its first step in the second functional, once it is predicted to gain under 4 meV more in the first or 8 meV in the second, and that gain is counted. One that runs out of steps may have up to 50 meV left. The size correction (after Kumagai and Oba) uses a static permittivity of 5.3 to 11.5 by axis. Of three sites it is on the one that is lowest at a charge of −1, by 0.00 and 0.00 eV in PBEsol. Its other charges were started only there, and on another site its levels may differ.", "This method has missed carriers that trap themselves on low-spin Co in its oxides, so it may miss one on Pt here, and a level near a band edge may in truth be deeper.", "N₂ is taken as no richer than at 1000 K and 1 bar, and all else is at 0 K.", "Only the nearest neighbours are listed, so longer bonds may be left out.", "The remaining notes are on the crystal's structure and ground state.", "The gap in r²SCAN+rVV10 is typically 20 to 30% too narrow, by our tests."], "caution": "Some of these results are doubtful; see the notes after them.", "values": {"host_band_gap_eV": 1.91, "stable_charges": [0, -1], "further_charges_may_be_stable": true, "transition_levels": [{"charges": "0/-1", "above_valence_band_eV": 1.01, "below_conduction_band_eV": 0.9}], "formation_energy_with_fermi_level_at_valence_band_top_eV": {"0": 3.4, "-1": 4.41}, "formation_energy_with_fermi_level_in_mid_gap_eV": 3.4, "growth_for_these_energies": {"favours_the_defect": "most", "chemical_potentials_from_elements_at_0_K_eV": {"N": -1.03, "S": -0.06}, "in_equilibrium_with": ["the phases into which the crystal would decompose, in its place", "N₂ gas at 1000 K and 1 bar", "solid PtP₂ from the Materials Project", "solid P₄S₁₀ from the Materials Project", "solid PtS₂ from the Materials Project"]}, "unpaired_electrons": {"0": 1, "-1": 0}, "capture_of_a_carrier": {"charge_before": -1, "captures": "hole", "zero_phonon_line_eV": 1.01, "relaxation_energy_eV": 0.18, "mean_phonon_energy_meV": 65, "huang_rhys_factor": 2.8, "classical_barrier_to_nonradiative_capture_eV": 0.95, "emission_peak_if_radiative_eV": 0.83, "emission_width_at_300_K_eV": 0.28}}, "structure": {"cell": {"a": 5.784, "b": 10.016, "c": 6.705, "beta": 106.22}, "sites": [["Pt", "2a", 0, 0, 0], ["P", "4c", 0.0548, 0.6667, 0.1679], ["S", "4c", 0.2378, 0.8411, 0.2447], ["S", "4c", 0.2372, 0.1596, 0.2427], ["S", "4c", 0.2398, -0.0002, 0.7568]], "relaxed_in": "r²SCAN+rVV10", "starting_structure": "a calculated one from the Alexandria database"}, "ground_state": {"method": "r²SCAN+rVV10", "program": "our DFT code", "energy_above_hull_meV_per_atom": 8, "magnetic_order": "none"}, "notes_on_the_results": {"notes": ["Aligned by the mean electrostatic potential, HSE06's valence-band top lies 0.40 eV below r²SCAN+rVV10's, and its conduction-band bottom 0.24 eV above r²SCAN+rVV10's, whose gap is 1.26 eV with the supercell's settings. These values leave out spin–orbit coupling, which narrows the ground state's gap by 0.06 eV. Unless it is said below, a deep level stays put while those edges move, so its depth changes by that edge's shift.", "It isn't clear whether one of its orbitals shifts with a band edge from r²SCAN to HSE06, which leaves its deepest level unsettled.", "At a charge of −1, it has 1 P at 1.58 Å and 1 Pt at 2.13 Å, where S had 1 P at 2.03 Å and 1 Pt at 2.42 Å, and lies 0.4 Å off the site. At a charge of 0, with one unpaired electron and 57% of the atoms' spin on one N, it has 1 P at 1.61 Å and 1 Pt at 2.08 Å, where S had 1 P at 2.03 Å and 1 Pt at 2.42 Å, and lies 0.5 Å off the site. At a charge of +1, it has 1 P at 1.58 Å and 1 Pt at 2.07 Å, where S had 1 P at 2.03 Å and 1 Pt at 2.42 Å, and lies 0.5 Å off the site.", "These energies put the crystal 8 meV per atom above its competing phases of other formulas, which is within the functional's error, so it is taken as level with them, which narrows the chemical potentials' range or fixes them.", "At a charge of −1 the defect can capture a hole from the valence-band top, which frees 1.01 eV. The atoms then move, by 1.6 amu^½ Å in mass-weighted distance, and give 0.18 eV to phonons, so the emission peaks at 0.83 eV. Of that relaxation, 0.03 eV is the correction for the cell's size, mostly for the ions' polarisation beyond it. The motion and its forces are only those within the cell. By the forces that set off that motion, the phonons' mean energy is 65 meV, and so the Huang–Rhys factor is 2.8. That makes the band 0.26 eV wide at half its height in the cold, and 0.28 eV at 300 K. The two states' parabolas cross 0.95 eV up, which is the classical barrier to capture without light. Any error in HSE06's gap passes into these energies. Stiff modes rule the phonons' mean energy, so the Huang–Rhys factor is a lower bound. In our tests in GaN, this method's emission peaks were 0.15 to 0.9 eV too low.", "These further numbers aren't settled. A state at a charge of −3 isn't counted, since a carrier is too loosely held for this method to be trusted on its energy. If it is counted, then by r²SCAN+rVV10's own states, at +1, 0, −1 and −3, (−1/−3) lies 0.11 eV below the conduction-band bottom. A carrier in a wide orbital is counted from its band edge there, and moves with it from r²SCAN to HSE06. The energy of so spread an electron depends on the cell. At its one k-point, the perfect crystal's lowest empty level lies 0.12 eV above the conduction-band bottom.", "The energy at a charge of +1 turns on whether one of its orbitals shifts with a band edge from r²SCAN to HSE06, so neither that nor its levels are settled. Whether a charge more positive than 0 is stable isn't known, since that turns on an energy that this method can't give.", "These numbers aren't settled, and are only for information. With the Fermi level at the valence-band top, the formation energy came out at 3.21 eV at a charge of +1. Counted from the valence-band top, the runs put the level (+1/0) at 0.19 eV."]}, "run_times": {"this_property": ["Our DFT code, r²SCAN single point, 2 runs (9 atoms): 7 s (48 k-points) and 19 s (192 k-points) on 4 vCPUs (AMD EPYC).", "Our DFT code, r²SCAN single point with band energies, 3 runs (9 atoms, 48 k-points): from 9 s (bands at 10 k-points) to 23 s (bands at 120 k-points) on 4 vCPUs (AMD EPYC), summing to 44 s.", "Our DFT code, HSE06 single point with band energies (9 atoms, 100 k-points, bands at 8 k-points): 1.9 min on 16 vCPUs (Intel Xeon).", "Our DFT code, r²SCAN single point with band energies (9 atoms, 100 k-points, bands at 4 k-points): 11 s on 4 vCPUs (Intel Xeon).", "Our DFT code, r²SCAN DFPT Γ-point phonons, permittivity and Born charges with their ground state (9 atoms, 108 k-points, further k-points of its own for the field's response): 54 s on 16 vCPUs (Intel Xeon).", "pydefect, finite-size charge corrections, 21 runs: 2 to 4 s each on 4 vCPUs, summing to 61 s.", "Its runs, timed or not, include those on the perfect crystal, and any on an element, but not those behind its hull of competing phases."]}}